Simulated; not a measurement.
{"formula": "CaBiO2F", "space_group": "P2_1/m", "property": "surface energy and band edges", "of": {"face": "(1 0 -1)", "termination": "O, with CaBi at 0.71 Å beneath it as cut"}, "method": {"name": "r²SCAN on a slab, with HSE06 for the band edges that are marked so", "program": "dft", "known_error": "In our tests on ten faces, ionisation energies were on average 0.4 eV off in HSE06 and 0.8 in r²SCAN, and up to 1.1 and 1.7 too low (MgO), and seven faces' affinities 0.3 and 0.4 eV off on average, and up to 0.9 and 1.2; the surface energy is untested."}, "notes": ["The cut breaks 6.9 Ca–O (2.32 Å) bonds per nm², for the two new faces together.", "The slab is bare and stoichiometric. A learned potential (PET-OMat) chose its cut and starting positions, from which r²SCAN relaxed it, with its middle held. A reconstruction may have been missed.", "The remaining notes are on the crystal's structure and ground state.", "With spin–orbit coupling a gap in r²SCAN is usually too narrow, so it needn't be nearer the real one than the gap without."], "values": {"surface_energy_J_per_m2": 0.4, "ionisation_energy_eV": 5.13, "electron_affinity_eV": 2.17, "ionisation_energy_hse06_eV": 5.48, "electron_affinity_hse06_eV": 1.97, "gap_at_face_eV": 2.97, "tensile_surface_stress_averaged_over_directions_N_per_m": 0.1, "outer_atoms_move_out_from_slab_middle_A": {"O": -0.15}}, "structure": {"cell": {"a": 6.124, "b": 3.955, "c": 7.905, "beta": 118.42}, "sites": [["Ca", "2e", 0.2131, 0.25, 0.4583], ["Bi", "2e", 0.2148, 0.25, 0.9563], ["O", "2e", 0.9637, 0.25, 0.0864], ["O", "2e", 1.0362, 0.25, 0.6611], ["F", "2e", 0.5271, 0.25, 0.3781]], "relaxed_in": "r²SCAN", "starting_structure": "a calculated one from the Open Quantum Materials Database", "slab": {"atoms": 40, "thickness_A": 23.2, "surface_cell": {"a": 3.96, "b": 7.34, "gamma": 90.0}}}, "ground_state": {"method": "r²SCAN", "program": "dft", "energy_above_hull_meV_per_atom": 51, "magnetic_order": "none"}, "notes_on_the_results": {"notes": ["The values leave out spin–orbit coupling, which takes the crystal's gap from 2.97 to 2.84 eV, and can move both band edges.", "The remaining notes are on the crystal's structure and ground state.", "Without spin–orbit coupling, a wide gap in r²SCAN of an oxide of Bi is typically within about 10% of the measured edge of absorption."]}, "run_times": {"this_property": ["The learned potential PET-OMat, first guess at the structure, which DFT may not use (10 atoms): 11 s on 4 vCPUs (AMD EPYC).", "The learned potential PET-OMat, screening and relaxations of candidate slabs, 3 runs (at most 128 atoms): from 45 s (1 face) to 5.0 min (14 faces) on 16 vCPUs, summing to 6.8 min.", "r²SCAN relaxation in a fixed cell, 6 runs (15 k-points, cell with vacuum): from 9 s (20 atoms, 5 steps) to 47 s (40 atoms, 8 steps) on 16 vCPUs, summing to 2.0 min.", "r²SCAN single point, 5 runs (cell with vacuum): from 9 s (30 atoms, 18 k-points) to 35 s (40 atoms, 18 k-points) on 16 vCPUs, summing to 84 s.", "r²SCAN single point, 7 runs: from 15 s (10 atoms, 90 k-points) to 55 s (30 atoms, 8 k-points, cell with vacuum) on 4 vCPUs, summing to 3.4 min.", "r²SCAN single point with band energies, 3 runs (bands at 26 k-points, cell with vacuum): from 19 s (30 atoms, 24 k-points) to 36 s (40 atoms, 18 k-points) on 16 vCPUs (AMD EPYC), summing to 87 s.", "r²SCAN single point with band energies, 2 runs (10 atoms, 48 k-points, bands at 1 k-point): 6 to 9 s each on 4 vCPUs (AMD EPYC).", "HSE06 single point with band energies (10 atoms, 48 k-points, bands at 5 k-points): 11 s on 16 vCPUs (AMD EPYC).", "HSE06 single point, 3 runs (8 k-points, cell with vacuum): from 13 s (20 atoms) to 96 s (30 atoms) on 16 vCPUs, summing to 3.1 min.", "Together these used 4.2 vCPU-hours.", "These runs were for 3 cuts of its faces together."]}}